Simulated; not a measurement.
{"formula": "Zr4InC2", "space_group": "R-3m", "property": "electric field gradients and quadrupole couplings", "method": {"name": "r²SCAN", "program": "dft", "known_error": "In our tests on 74 crystals, 83 quadrupole couplings of various elements lay typically 10% from the measured ones, and within 25% four times in five, though small ones can be far off."}, "notes": ["The gradients are for atoms at rest. Vzz is the tensor's principal value of largest size. A coupling is the size of eQVzz/h, for the isotope's tabulated quadrupole moment Q (Stone, IAEA, INDC(NDS)-0833, 2021). A site's number counts its element's sites in the structure's order.", "Spin–orbit coupling is left out, which can move the gradients at and beside In. In our tests it moved some heavy elements' by next to nothing, and Bi's in Bi₂Se₃ by over half."], "caution": "Some of these results are doubtful; see the notes after them.", "values": {"sites": {"Zr1": {"Vzz_1e21_V_per_m2": 1.19, "asymmetry": 0.0, "isotope": "91Zr", "quadrupole_coupling_size_MHz": 5.07, "highest_NQR_line_MHz": 1.52}, "Zr2": {"Vzz_1e21_V_per_m2": 5.06, "asymmetry": 0.0, "isotope": "91Zr", "quadrupole_coupling_size_MHz": 21.5, "highest_NQR_line_MHz": 6.46}, "In": {"Vzz_1e21_V_per_m2": -28.0, "asymmetry": 0.0, "Vzz_axis": "along c", "isotope": "115In", "quadrupole_coupling_size_MHz": 523, "highest_NQR_line_MHz": 87.1}, "C": {"Vzz_1e21_V_per_m2": 0.14, "asymmetry": 0.0}}}, "structure": {"cell": {"a": 3.345, "c": 38.879}, "sites": [["Zr", "6c", 0, 0, 0.1298], ["Zr", "6c", 0, 0, 0.2682], ["In", "3a", 0, 0, 0], ["C", "6c", 0, 0, 0.4299]], "relaxed_in": "r²SCAN", "starting_structure": "a calculated one from the Alexandria database"}, "ground_state": {"method": "r²SCAN", "program": "dft", "energy_above_hull_meV_per_atom": 37, "magnetic_order": "none"}, "notes_on_the_results": {"notes": ["By Löwdin's projections, In's p orbital along the axis of Vzz holds 1.08 electrons, and the two across it 0.64 each on average. These counts move charge from anions to cations, so they compare only between sites with like neighbours, and to about 0.03 electron. In our tests such counts followed large changes of a gradient, but not always those of about 10%.", "At Zr1, Zr2 and C, a coarser mesh of k-points may change the gradient by up to a quarter, or by 0.04 × 10²¹ V/m² where it is small."]}, "run_times": {"this_property": ["r²SCAN single point with electric field gradients (7 atoms, 3,125 k-points): 10 s on 16 vCPUs (AMD EPYC).", "r²SCAN single point with electric field gradients (7 atoms, 1,600 k-points): 20 s on 4 vCPUs (AMD EPYC).", "r²SCAN single point (7 atoms, 675 k-points): 11 s on 4 vCPUs (AMD EPYC).", "Together these used 4.7 vCPU-minutes."]}}